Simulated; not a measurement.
{"formula": "Sc3Co7Ni2", "space_group": "R-3m", "property": "plasma frequency and Fermi velocity", "method": {"name": "r²SCAN", "program": "The DFT code and BoltzTraP2 26.3.1", "known_error": "In our tests on 28 metals, its plasma frequencies missed the measured ones by 13% in the median and were mostly too high, most of all in the magnets Fe and FeSn, at 1.7 and 2.6 times the measured."}, "notes": ["BoltzTraP2 interpolated the bands from 1030 irreducible k-points. The sums over the Fermi surface are at 300 K, without spin–orbit coupling. The plasma frequency is Drude's, unscreened. All electrons are taken to have one mean free path λ, which isn't calculated. Correlations that make electrons heavier are left out.", "These are the figures of the magnetic order that is given, and can change much with that order.", "The remaining notes are on the crystal's structure and ground state.", "r²SCAN puts the magnetic metals Cr, Fe and Co too low in energy beside many of their compounds, so one that has been made can seem unstable, most of all where that element is among its competing phases.", "r²SCAN can give a metal moments that are too large, or that the real one lacks, and can choose the wrong order."], "values": {"plasma_frequency_eV": 3.45, "rms_fermi_velocity_1e5_m_per_s": 2.59, "resistivity_times_mean_free_path_1e-16_ohm_m2": 13.2, "lowest_plasma_frequency_eV": 3.43, "highest_plasma_frequency_eV": 3.49, "resistivity_times_mean_free_path_along_best_axis_1e-16_ohm_m2": 13.1, "resistivity_times_mean_free_path_along_worst_axis_1e-16_ohm_m2": 13.3, "spin_polarisation_of_current_percent": 44}, "structure": {"cell": {"a": 4.773, "c": 24.009}, "sites": [["Sc", "3a", 0, 0, 0], ["Sc", "6c", 0, 0, 0.1404], ["Co", "3b", 0, 0, 0.5], ["Co", "18h", 0.1664, 0.8336, 0.2503], ["Ni", "6c", 0, 0, 0.3332]], "relaxed_in": "r²SCAN", "starting_structure": "a calculated one from the Alexandria database"}, "ground_state": {"method": "r²SCAN", "program": "dft", "energy_above_hull_meV_per_atom": 38, "magnetic_order": "ferromagnetic"}, "notes_on_the_results": {"notes": ["The plasma frequency is 3.43 eV in the ab plane and 3.49 along c, with a root mean square of 3.45.", "The resistivity times λ is 13.1 × 10⁻¹⁶ Ω m² in the ab plane and 13.3 along c, with a harmonic mean of 13.2.", "The mean plasma frequency is 2.93 eV for the majority spin and 1.82 eV for the minority spin, which add in squares. In these sums the two spins have 0.21 and 0.69 states per eV and atom, with root-mean-square velocities of 4.56 and 1.56 × 10⁵ m/s. With one relaxation time, the current's spin polarisation is 44%, in favour of the majority spin."]}, "run_times": {"this_property": ["r²SCAN single point with band energies, 9 runs (12 atoms, 784 k-points, spin-polarised): from 23 s (bands at 58 k-points) to 61 s (bands at 343 k-points) on 16 vCPUs (AMD EPYC), summing to 6.9 min.", "BoltzTraP2, band interpolation and Boltzmann transport, 4 runs (12 atoms, 19 bands): from 10 s (144 irreducible k-points) to 23 s (1,030 irreducible k-points) on 4 vCPUs (AMD EPYC), summing to 56 s.", "Together these used 1.9 vCPU-hours."]}}